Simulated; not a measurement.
{"formula": "Li2Ni2PtO6", "space_group": "C2/m", "property": "Bader charges", "method": {"name": "r²SCAN+U (U = 2.4 eV on Ni), with Bader's analysis of the density", "program": "our DFT code", "known_error": "In our tests on over 100 crystals, our DFT code's and VASP's mean charges of an element differed by 0.01 e in the median, and by about 0.3 e at most, in perchlorates, where our DFT code's match a calculation with all the electrons."}, "notes": ["Sites are numbered by element in the order of the structure's list, and are given only where an element's atoms differ by 0.05 e or more.", "A Bader charge is not an oxidation state: in a salt it's usually smaller, and in an alloy it also counts how the atoms share the space.", "Our own script averages the atoms' charges, and gives any maximum of the density on a bond between two like atoms of a non-metal or metalloid to those atoms.", "The values leave out spin–orbit coupling.", "The remaining notes are on the crystal's structure and ground state.", "In our tests on oxides, the gap in r²SCAN with a U missed measured ones by 0.5 eV on average, and was about as often too wide as too narrow.", "r²SCAN+U can choose the wrong magnetic order, or give one to a crystal that really has none."], "caution": "The crystal's structure or ground state is in some doubt; see the notes after the results.", "values": {"mean_charges_e": {"Li": 0.91, "Ni": 1.43, "Pt": 1.6, "O": -1.05}, "charges_of_unlike_sites_e": {"O1": -1.0, "O2": -1.07}, "mean_basin_volumes_Å3": {"Li": 3.1, "Ni": 7.7, "Pt": 12.4, "O": 12.4}}, "structure": {"cell": {"a": 5.216, "b": 8.655, "c": 5.115, "beta": 110.13}, "sites": [["Li", "4g", 0, 0.1885, 0], ["Ni", "4h", 0, 0.3366, 0.5], ["Pt", "2c", 0, 0, 0.5], ["O", "4i", 0.267, 0, 0.2979], ["O", "8j", 0.2169, 0.179, 0.7204]], "relaxed_in": "r²SCAN+U (U = 2.4 eV on Ni)", "starting_structure": "a calculated one from the Alexandria database"}, "ground_state": {"method": "r²SCAN+U", "program": "our DFT code", "energy_above_hull_meV_per_atom": 47, "magnetic_order": "antiferromagnetic"}, "notes_on_the_results": {"notes": ["The remaining notes are on the crystal's structure and ground state.", "In rougher runs, whose k-points may differ, another magnetic order lies only 0.8 meV per Ni above the one that is given, and has a gap in r²SCAN+U that is about 0.5 eV wider."]}, "run_times": {"this_property": ["Our DFT code, r²SCAN+U single point with Bader charges (22 atoms, 384 k-points, spin-polarised): 58 s on 16 vCPUs (Intel Xeon)."]}}